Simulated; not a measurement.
{"formula": "Am3Bi", "space_group": "P6_3/mmc", "property": "orbital make-up of the electronic states", "method": {"name": "r²SCAN+rVV10, with Löwdin's projections of the states", "program": "our DFT code", "known_error": "In our tests on 61 crystals, our DFT code and VASP agreed within 0.05 eV on a centre and 1 point on a share nine times in ten, but another choice of orbitals often changes a share by 10 to 60% of itself, and typically moves a centre by 0.1 eV, or by 0.3 for an early metal's d and 0.7 for a metal's p."}, "notes": ["Our DFT code projects the states on free atoms' orbitals, made orthogonal by Löwdin's method, and our own script averages over energy, so counts and shares are approximate.", "A shell's centre is the mean energy of the middle 80% of its filled states, over all its element's atoms, and its marks are the means around their 10% and 90% points. Its count includes its share of the bonds, so a formally empty shell has one too.", "Energies are from the Fermi level, and states are counted down to −12 eV, or −17 for Am 6d, Bi 6s and Bi 6p. A shell may have gaps between its marks, so its centre is a mean and needn't be a level. Weight in a distant band can pull a mark far out, and the centre too.", "In reality the 5f states of Am are much changed by spin–orbit coupling and by correlation, which are left out, so their figures are only a rough guide.", "Densities of states are of both spins, and are converged to about 5%, except beside narrow peaks and in dips. Those at the Fermi level are averaged over about 0.1 eV, so beside a steep edge they take in its tail.", "The rest of the states lies in shells that aren't named, such as most elements' outer s, or in no orbital, as between the atoms. Most metals' empty p shells aren't projected on, so their neighbours' counts and shares take in part of that weight.", "The d shell of Am is wide enough to take in part of the neighbours' states, so its weight in the filled states and at the Fermi level can be too high.", "These states are calculated without spin–orbit coupling, which would split Bi 6p.", "The remaining notes are on the crystal's structure and ground state.", "Nearly all the compounds of Am from which the hull is built are copies of like elements' compounds, so a missing competing phase is likelier than usual.", "A partly filled 5f shell has several states in r²SCAN, and a calculation can end in one that is up to 0.1 eV per atom above the lowest, with another gap and another ranking of the magnetic orders. In our tests, r²SCAN's volumes for metals with moments on americium ran from 4 to 15% too large. In our tests against measurement, r²SCAN bound trivalent americium too weakly, by about 0.8 eV for each Am atom, and tetravalent by 0.4. So it can make americium divalent where it really isn't.", "The ground state's moments on americium are the spins alone, without the orbital moments that spin–orbit coupling brings. In trivalent americium, the usual kind, the orbital moment cancels the spin, so americium may really have no moment.", "DFT can miss strong correlation in the 5f bands of americium, so the real states at the Fermi level may be quite different.", "r²SCAN+rVV10 can give a metal moments that are too large, or that the real one lacks, and can choose the wrong order."], "caution": "The crystal's structure or ground state is in some doubt; see the notes after the results.", "structure": {"cell": {"a": 7.004, "c": 5.684}, "sites": [["Am", "6h", 0.8283, 0.6566, 0.25], ["Bi", "2c", "1/3", "2/3", 0.25]], "relaxed_in": "r²SCAN+rVV10", "starting_structure": "a guess, made by putting other elements into another crystal's structure, with its cell estimated from like compounds, by learned potentials and a fit to DFT's volumes"}, "values": {"filled_shells": {"Am 6d": {"electrons_per_atom": 1.8, "centre_eV": -2.03, "lower_mark_eV": null, "upper_mark_eV": -0.4}, "Am 5f": {"electrons_per_atom": 6.7, "centre_eV": -1.0, "lower_mark_eV": -1.5, "upper_mark_eV": -0.6}, "Bi 6s": {"electrons_per_atom": 1.4, "centre_eV": -11.22, "lower_mark_eV": -11.4, "upper_mark_eV": -10.0}, "Bi 6p": {"electrons_per_atom": 3.2, "centre_eV": -2.92, "lower_mark_eV": -4.1, "upper_mark_eV": -1.7}}, "states_at_the_fermi_level_per_eV_per_atom": 0.91, "mean_states_per_eV_per_atom_in_ranges_from_the_fermi_level": {"−1.5 to 0 eV": 3.61, "−0.3 to 0 eV": 0.75, "0 to 0.3 eV": 1.02, "0 to 1.5 eV": 0.92}, "shares_at_the_fermi_level_percent": {"Am 6d": 57, "Am 5f": 30, "Bi 6p": 4, "Bi 6s": 1, "the rest": 7}, "states_at_the_fermi_level_per_eV_per_atom_of_its_element": {"Am 6d": 0.69, "Am 5f": 0.37, "Bi 6s": 0.049, "Bi 6p": 0.15}}, "ground_state": {"method": "r²SCAN+rVV10", "program": "our DFT code", "energy_above_hull_meV_per_atom": 2, "magnetic_order": "ferromagnetic"}, "notes_on_the_results": {"notes": ["Part of Am 6d lies far down, among the s bands, which pull its lower mark down to −6.4 eV, so that isn't given as a value.", "Within 1.5 eV of the Fermi level the density of states, per eV and atom and averaged over about 0.1 eV, is highest (6.18) at −1.00 eV. It stays above half of that from −1.43 to −0.53 eV. Within 1.5 eV of the Fermi level it is lowest (0.43) at +0.55 eV.", "The remaining notes are on the crystal's structure and ground state.", "Spin–orbit coupling takes the ground state's density of states at the Fermi level from 0.91 to 1.28 per eV per atom. So large a change may come from a sharp peak, and is then unreliable."]}, "run_times": {"this_property": ["Our DFT code, r²SCAN+rVV10 single point with density of states (8 atoms, 6×6×6 k-mesh, 1,452-point k-mesh for the density of states, spin-polarised): 64 s on 16 vCPUs (Intel Xeon)."]}}